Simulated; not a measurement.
{"series": "A molecule parts over two of the surface's atoms (the proton's relay: none; the surface: fluorinated α-Al₂O₃(0001), with 5.1 terminal F and 5.1 bridging F per nm²; the site: 2; the cation's halogens: F; the atoms to which its halves are drawn: Al and O)", "what_changes": "the etchant", "about": "These values are gathered from the members' own records, and the series may have further members that aren't given here. A pair of members is compared in the methods that have both. The methods disagree on it if two put it in opposite orders, each by more than any stated margin, and it's otherwise too close to tell if one is within that margin. Signs are counted likewise. A percentage is null where the mean size is within the margin. Agreement between methods doesn't show that they're right.", "quantities": [{"quantity": "the adsorption energy, in eV", "methods_and_checks": ["Plane-wave PAW DFT on slabs in VASP 6.6.1, with no zero-point terms. A learned potential proposed the structures, r²SCAN+rVV10 converged them, and any other method is a single point on those. This sort of step hasn't been checked against measurements. Where 17 saddles from the same search were set against experiments, mostly for small molecules on silicon and metals, r²SCAN+rVV10's energy from the gas was off by 0.38 eV on average (70% of their mean size), and too low in 16. These checks, and any counts of repeated searches, are from calculations in our DFT code, another code. The quickest 26 of 28 steps that were searched afresh in both codes had the same sort of outcome, though in one a search found only a part of the path. Their r²SCAN+rVV10 barriers and other energies differed by a mean 0.018 eV (under 2%), and by at most 0.05 eV but for two reaction energies (0.13 and 0.28 eV), whose searches probably found different products. The other 2 weren't compared. RPBE has no dispersion term, so can put a state that dispersion binds, as it does a large adsorbed molecule, far too high. The methods' agreement is therefore also counted without it."], "members": [{"member": "HCl", "r²SCAN+rVV10": -0.46, "HSE06-D3(BJ)": -0.4, "rev-vdW-DF2": -0.37, "RPBE": 0.15}, {"member": "HF", "r²SCAN+rVV10": -0.92, "HSE06-D3(BJ)": -0.74, "rev-vdW-DF2": -0.74, "RPBE": -0.25}], "agreement": {"margin": 0.03, "all methods but RPBE": {"on_each_member's_sign": {"agree": 2, "disagree": 0}, "on_each_pair's_order": {"agree": 1, "disagree": 0}}, "all methods": {"on_each_member's_sign": {"agree": 1, "disagree": 1}, "on_each_pair's_order": {"agree": 1, "disagree": 0}}, "HSE06-D3(BJ) against r²SCAN+rVV10": {"on_each_member's_sign": {"agree": 2, "disagree": 0}, "on_each_pair's_order": {"agree": 1, "disagree": 0}, "mean_difference": 0.12, "mean_absolute_difference_as_percent_of_the_mean_size": 17.4, "mean_absolute_difference_in_changes_between_members_as_percent_of_their_mean_size": 26.1}, "rev-vdW-DF2 against r²SCAN+rVV10": {"on_each_member's_sign": {"agree": 2, "disagree": 0}, "on_each_pair's_order": {"agree": 1, "disagree": 0}, "mean_difference": 0.135, "mean_absolute_difference_as_percent_of_the_mean_size": 19.6, "mean_absolute_difference_in_changes_between_members_as_percent_of_their_mean_size": 19.6}, "RPBE against r²SCAN+rVV10": {"on_each_member's_sign": {"agree": 1, "disagree": 1}, "on_each_pair's_order": {"agree": 1, "disagree": 0}, "mean_difference": 0.64, "mean_absolute_difference_as_percent_of_the_mean_size": 92.8, "mean_absolute_difference_in_changes_between_members_as_percent_of_their_mean_size": 13.0}}}]}